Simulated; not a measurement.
{"formula": "ZrAuZnSn", "space_group": "Pmmm", "property": "relaxed structure and formation energy", "method": {"name": "r²SCAN", "program": "dft", "known_error": "On alloys and other crystals with few anions or none in our tests, it missed measured formation enthalpies by 0.05 eV per atom and volumes by 1.5% on average. Its competing phases and elements may have used one too. Put on one zero, their energies agreed within 0.13 meV per atom in nine of ten, but about one magnetic run in fifty ended in another state."}, "notes": ["A learned potential took the relaxation's first steps, and DFT finished it. No distortion of lower symmetry was looked for, except any that an order of spins or orbitals brings, so the crystal may be unstable against one.", "The values with spin–orbit coupling rest on a further run, with no atom moved. All the others leave it out.", "The hull is built from a list of measured and predicted phases of these elements, in the same method. Most of those were relaxed by a learned potential and then loosely by DFT, which in a few left the potential's cell as it was.", "In our tests the cohesive energies of 22 transition metals missed by 0.4 eV per atom on average, and a compound carries its elements' errors in proportion.", "The states at the Fermi level are averaged over about 0.1 eV.", "Our list of phases has no other structure of this formula, so none was compared.", "r²SCAN puts grey tin, the reference for Sn, about 0.1 eV per atom too far below white tin, the metal (against the real difference in Mehl et al., arXiv:2010.07168). So a metal's formation energy can be about 0.1 eV too high for each Sn atom, as our fit to measured intermetallics also finds, with a wide scatter. That changes its energy above the hull only where elemental Sn is a competing phase."], "values": {"formation_energy_eV_per_atom": -0.42, "energy_above_hull_meV_per_atom": 23, "cohesive_energy_eV_per_atom": 3.88, "band_gap_eV": 0.0, "states_at_fermi_level_per_eV_per_atom": 0.32, "unenhanced_sommerfeld_coefficient_mJ_per_K2_per_mol_of_atoms": 0.76, "density_g_per_cm3": 10.35, "volume_Å3_per_atom": 18.95, "magnetic_order": "none", "formation_energy_with_spin_orbit_eV_per_atom": -0.428, "band_gap_with_spin_orbit_eV": 0.0, "states_at_fermi_level_with_spin_orbit_per_eV_per_atom": 0.32, "dimensions_of_bonding": 3, "is_polar": false, "nearest_neighbours_Å": {"Au–Zn": 2.95, "Zr–Sn": 2.95}, "neighbours": {"Zr": "4 Sn at 2.95 Å, 4 Zn at 3.00 Å and 4 Au at 3.03 Å [cuboctahedron]", "Au": "4 Zn at 2.95 Å, 4 Sn at 3.00 Å and 4 Zr at 3.03 Å [cuboctahedron]", "Zn": "4 Au at 2.95 Å, 4 Zr at 3.00 Å and 4 Sn at 3.03 Å [cuboctahedron]", "Sn": "4 Zr at 2.95 Å, 4 Au at 3.00 Å and 4 Zn at 3.03 Å [cuboctahedron]"}, "lowest_mixture_of_other_formulas": [{"formula": "Zr3Au4Sn4", "space_group": "I-42m", "share_of_atoms": 0.617, "formation_energy_eV_per_atom": -0.515, "structure_is_from": "OQMD"}, {"formula": "Zr2AuZn16", "space_group": "R3m", "share_of_atoms": 0.259, "formation_energy_eV_per_atom": -0.216, "structure_is_from": "Alexandria"}, {"formula": "Zr5ZnSn3", "space_group": "P6_3/mcm", "share_of_atoms": 0.076, "formation_energy_eV_per_atom": -0.644, "structure_is_from": "the Materials Project"}, {"formula": "ZrAuZn2", "space_group": "Cmcm", "share_of_atoms": 0.048, "formation_energy_eV_per_atom": -0.426, "structure_is_from": "Alexandria"}], "energy_above_that_mixture_meV_per_atom": 23}, "structure": {"cell": {"a": 4.132, "b": 4.213, "c": 4.354}, "sites": [["Zr", "1a", 0, 0, 0], ["Au", "1g", 0, 0.5, 0.5], ["Zn", "1d", 0.5, 0, 0.5], ["Sn", "1f", 0.5, 0.5, 0]], "relaxed_in": "r²SCAN", "before_relaxation": {"source": "a calculated one from the Alexandria database", "space_group": "Pmmm", "cell": {"a": 4.173, "b": 4.231, "c": 4.397}, "sites": [["Zr", "1a", 0, 0, 0], ["Au", "1g", 0, 0.5, 0.5], ["Zn", "1d", 0.5, 0, 0.5], ["Sn", "1f", 0.5, 0.5, 0]]}}, "notes_on_the_results": {"notes": ["The formation energy is relative to ω-Zr (lower in r²SCAN than its usual form), fcc Au, hcp Zn and grey Sn.", "No lower state came from starting with parallel or opposed spins."]}, "run_times": {"relaxation_and_ground_state": ["The learned potential PET-MAD, first guess at the structure, which DFT may not use (4 atoms): 9 s on 4 vCPUs (Intel Xeon).", "r²SCAN single point, 10 runs: from 8 s (4 atoms, 128 k-points, spin-polarised) to 22 s (8 atoms, 216 k-points, spin-polarised, light settings) on 4 vCPUs (AMD EPYC), summing to 2.3 min.", "r²SCAN relaxation (4 atoms, 490 k-points, 5 steps): 17 s on 4 vCPUs (AMD EPYC).", "r²SCAN relaxation (4 atoms, 2,662 k-points, 5 steps): 16 s on 16 vCPUs (AMD EPYC).", "r²SCAN single point with band energies (4 atoms, 588 k-points, bands at 462 k-points): 15 s on 4 vCPUs (AMD EPYC).", "r²SCAN single point with density of states (4 atoms, 2,000 k-points): 28 s on 4 vCPUs (AMD EPYC).", "r²SCAN+SOC single point with density of states (4 atoms, 2,000 k-points): 23 s on 16 vCPUs (AMD EPYC).", "Together these used 24 vCPU-minutes."]}}